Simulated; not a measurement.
{"formula": "HfCoRhPt", "space_group": "Pmmm", "property": "magnetocrystalline anisotropy and orbital moments", "method": {"name": "r²SCAN with spin–orbit coupling, in the projected form, by second variation, summed by tetrahedra", "program": "dft", "known_error": "On 20 ferromagnetic metals in our tests, given their measured structures and orders, it had the measured easy direction for 16 and the anisotropy constant within a factor of two for 10, but another order can reverse its sign. r²SCAN has no unique form for spins that can tilt. On 60 random magnets with small cells, in the DFT code but with smearing, older PAW data and coarser k-meshes, the spin–orbit part in its multicollinear form, which we trust less, differed from the projected form's by a median of 21%, and had the other sign for 6. In the projected form, second variation came within 10% of self-consistent runs for 56 of the 58 of those that had both."}, "notes": ["The anisotropy field is 2K/M, the magnetic hardness is √(K/μ₀M²), and the bound on the energy product is for a coercivity as large as that field.", "With so heavy an element, second variation can be a third off a self-consistent result.", "The anisotropy is for 0 K, and includes the dipolar energy. We haven't tested the orbital moments against measurements.", "The remaining notes are on the crystal's structure and ground state.", "r²SCAN puts the magnetic metals Cr, Fe and Co too low in energy beside many of their compounds, so one that has been made can seem unstable, most of all where that element is among its competing phases.", "r²SCAN can give a metal moments that are too large, or that the real one lacks, and can choose the wrong order."], "structure": {"cell": {"a": 3.798, "b": 3.969, "c": 3.959}, "sites": [["Hf", "1a", 0, 0, 0], ["Co", "1g", 0, 0.5, 0.5], ["Rh", "1f", 0.5, 0.5, 0], ["Pt", "1d", 0.5, 0, 0.5]], "relaxed_in": "r²SCAN", "starting_structure": "a calculated one from the Alexandria database"}, "values": {"anisotropy_constant_MJ_per_m3": 0.84, "anisotropy_energy_meV_per_magnetic_atom": 0.31, "easy_axis": "b", "hard_axis": "a", "direction_is_clear_of_the_k_point_error": true, "anisotropy_field_T": 6.3, "magnetic_hardness_parameter": 3.06, "bound_on_the_energy_product_kJ_per_m3": 22, "spin_magnetisation_T": 0.34, "orbital_moments_μB": {"spins along b": {"Hf": -0.005, "Co": 0.074, "Rh": 0.025, "Pt": 0.008}, "spins along c": {"Hf": -0.011, "Co": 0.054, "Rh": 0.022, "Pt": 0.01}}}, "ground_state": {"method": "r²SCAN", "program": "dft", "energy_above_hull_meV_per_atom": 20, "magnetic_order": "ferromagnetic"}, "notes_on_the_results": {"notes": ["Spin–orbit coupling is added to the collinear state by second variation. In r²SCAN the spin moments within atomic spheres are Hf −0.14, Co 1.78, Rh 0.29, Pt 0.04 μB.", "The easiest direction is b. Spins along c cost 0.314 meV per magnetic atom more, and along a, the hardest, 0.729. The barrier between the first two is K = 0.84 MJ/m³, to within about 0.10 from the k-points and how they are summed.", "In meV per magnetic atom, the energy along c less that along b is made of +0.294 from spin–orbit coupling in second variation with smearing, +0.026 from removing the smearing and −0.006 from the dipolar fields between the atoms (without a sample's shape). Half the change in each element's spin–orbit energy is Hf +0.254, Co +0.119, Rh +0.012, Pt −0.112. That splits what two elements cause together equally between them, and would add up to the first part if second order were exact.", "Orbital moments are means over a site's atoms, projected on orthogonalised (Löwdin) atomic orbitals, in second variation, and positive where parallel to the atom's spin.", "The dipolar part is summed over the spin density of the run without spin–orbit coupling. It leaves out each atom's field on itself, taking an atom to be all the points that lie nearest to it.", "In its projected form, r²SCAN sees the spin density only along the direction that is being tested, so a tilt of the spins away from that direction has no exchange field.", "The finest k-mesh has 18,522 points. The directions' energies are summed on it by tetrahedra, which have no smearing but converge more slowly with the k-mesh. The density, the spin and orbital moments and the elements' shares have a Gaussian smearing of 0.1 eV. The PAW data and the cutoff, of 627 eV, are the defaults of the DFT code."]}, "run_times": {"this_property": ["r²SCAN single point (4 atoms, 686 k-points, spin-polarised): 46 s on 4 vCPUs (Intel Xeon).", "NumPy and SciPy, dipolar sum over the spin density: 2 s on 4 vCPUs (Intel Xeon).", "r²SCAN single point with force-theorem magnetic anisotropy, continued from the converged state, 2 runs (4 atoms, 686 k-points, spin-polarised): 4.1 min (5,488-point k-mesh for the non-self-consistent bands) and 12 min (18,522-point k-mesh for the non-self-consistent bands) on 4 vCPUs (Intel Xeon).", "Together these used 68 vCPU-minutes."]}}